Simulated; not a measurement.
{"formula": "RuAs2", "space_group": "Pnnm", "property": "Seebeck coefficient against doping and temperature", "of": {"carriers": "holes"}, "method": {"name": "Boltzmann equation at a constant relaxation time, on HSE06's bands with spin–orbit coupling, as our own script fitted them to its levels and r²SCAN's", "program": "The DFT code and BoltzTraP2 26.3.1", "known_error": "In our tests on 16 doped crystals with gaps under 1 eV in r²SCAN, it missed 66 measured coefficients by 20 μV/K in the median, and nine in ten by under 70."}, "notes": ["BoltzTraP2 interpolated the bands from 765 k-points that symmetry leaves distinct, and misses further points near the edges by about 1 meV.", "Each mass is that of one parabolic band with as many holes and the same conductivity or Seebeck coefficient. Those are of the holes alone, and count the undoped crystal's own among them.", "The values without an axis are for grains of all orientations side by side.", "While one sign of carrier conducts, the coefficient depends on how the relaxation time changes with energy, and not on its length. The second set of values has scattering in proportion to the density of states, which in doped crystals missed measurements by more, nearly always falling short, and sometimes had the wrong sign.", "Doping only moves the Fermi level in the static crystal's bands, which is crude at 10²¹ per cm³. Phonon drag and polarons are left out, and whether the crystal can be so doped or so heated isn't calculated."], "caution": "Some of these results are doubtful; see the notes after them.", "values": {"net_doping_per_cm3": [1e+18, 1e+19, 1e+20, 1e+21], "seebeck_coefficient_microvolt_per_K": {"300 K": [481, 289, 137, 67], "600 K": [628, 432, 252, 127], "900 K": [596, 525, 335, 175]}, "seebeck_coefficient_with_scattering_by_density_of_states_microvolt_per_K": {"300 K": [404, 212, 62, -2], "600 K": [513, 316, 134, 12], "900 K": [448, 393, 203, 49]}, "seebeck_coefficient_by_axis_microvolt_per_K": {"a": {"300 K": [481, 288, 136, 67], "600 K": [626, 430, 249, 119], "900 K": [570, 514, 324, 160]}, "b": {"300 K": [493, 301, 148, 70], "600 K": [644, 447, 265, 135], "900 K": [676, 541, 350, 187]}, "c": {"300 K": [471, 279, 127, 62], "600 K": [614, 418, 240, 126], "900 K": [530, 517, 330, 177]}}, "conductivity_over_relaxation_time_1e18_per_ohm_m_s": {"300 K": [0.097, 0.97, 9.1, 62], "600 K": [0.079, 0.78, 7.4, 55], "900 K": [0.072, 0.59, 5.7, 46]}, "conductivity_over_relaxation_time_by_axis_1e18_per_ohm_m_s": {"a": {"300 K": [0.1, 1.0, 9.5, 65], "600 K": [0.082, 0.81, 7.7, 56], "900 K": [0.074, 0.6, 5.7, 45]}, "b": {"300 K": [0.091, 0.91, 9.2, 71], "600 K": [0.082, 0.82, 8.0, 64], "900 K": [0.078, 0.66, 6.5, 55]}, "c": {"300 K": [0.099, 0.98, 8.6, 49], "600 K": [0.072, 0.72, 6.6, 44], "900 K": [0.066, 0.51, 4.9, 39]}}, "undoped_seebeck_coefficient_microvolt_per_K": {"600 K": 313, "900 K": 167}, "undoped_seebeck_coefficient_with_scattering_by_density_of_states_microvolt_per_K": {"600 K": 281, "900 K": 21}, "undoped_seebeck_coefficient_by_axis_microvolt_per_K": {"a": {"600 K": 238, "900 K": 111}, "b": {"600 K": 660, "900 K": 460}, "c": {"600 K": 120, "900 K": -9}}, "undoped_conductivity_over_relaxation_time_1e18_per_ohm_m_s": {"600 K": 0.00088, "900 K": 0.039}, "undoped_conductivity_over_relaxation_time_by_axis_1e18_per_ohm_m_s": {"a": {"600 K": 0.00098, "900 K": 0.042}, "b": {"600 K": 0.00074, "900 K": 0.033}, "c": {"600 K": 0.00094, "900 K": 0.042}}, "undoped_carriers_of_each_sign_per_cm3": {"600 K": 7200000000000000.0, "900 K": 3.9e+17}, "fermi_level_below_the_valence_band_top_eV": {"300 K": [-0.08, -0.01, 0.08, 0.23], "600 K": [-0.23, -0.11, 0.02, 0.2], "900 K": [-0.41, -0.24, -0.06, 0.15]}, "conductivity_mass_in_electron_masses": {"300 K": [0.29, 0.29, 0.31, 0.46], "600 K": [0.36, 0.36, 0.38, 0.52], "900 K": [0.48, 0.48, 0.49, 0.61]}, "seebeck_mass_in_electron_masses": {"300 K": [0.91, 0.93, 1.2, 2.3], "600 K": [1.4, 1.4, 1.6, 2.4], "900 K": [2.0, 2.0, 2.1, 2.6]}, "highest_power_factor_over_relaxation_time_1e10_W_per_m_K2_s": {"300 K": 27, "600 K": 89, "900 K": 140}, "doping_at_that_power_factor_per_cm3": {"300 K": 1e+21, "600 K": 1e+21, "900 K": 1e+21}, "seebeck_coefficient_at_that_power_factor_microvolt_per_K": {"300 K": 67, "600 K": 127, "900 K": 175}, "with_a_coefficient_of_at_least_100_microvolt_per_K": {"highest_power_factor_over_relaxation_time_1e10_W_per_m_K2_s": {"300 K": 22}, "doping_at_that_power_factor_per_cm3": {"300 K": 3e+20}, "seebeck_coefficient_at_that_power_factor_microvolt_per_K": {"300 K": 101}}, "gap_of_these_bands_eV": 0.97}, "structure": {"cell": {"a": 5.435, "b": 6.202, "c": 3.001}, "sites": [["Ru", "2a", 0, 0, 0], ["As", "4g", 0.1708, 0.3668, 0]], "relaxed_in": "r²SCAN", "starting_structure": "a measured one from the Crystallography Open Database"}, "ground_state": {"method": "r²SCAN", "program": "dft", "energy_above_hull_meV_per_atom": 0, "magnetic_order": "none"}, "notes_on_the_results": {"notes": ["The bands are r²SCAN's, corrected by a fit to HSE06's own levels at 82 k-points. Near the edges the fit misses a point that is left out of it by about 11 meV, on average.", "The bands have a gap of 0.97 eV, against a gap of 0.59 eV in r²SCAN with spin–orbit coupling. HSE06 was made self-consistent on a thin k-mesh, which can widen a narrow gap by about 0.05 eV.", "Within 0.3 eV of their top, the valence bands have maxima at a point near k = (0.5, 0.5, 0.15) (2 valleys, shared by 2 bands), at the zone-boundary point k = (0, 0.5, 0.5) (one valley, 0.04 eV lower), at the zone-boundary point k = (0, 0.5, 0.5) (one valley, 0.09 eV lower), at the zone-boundary point k = (0.5, 0.5, 0.5) (one valley, shared by 2 bands, 0.14 eV lower) and further off at other points. Here k is in the reciprocal axes of the conventional cell. Valleys with a barrier of under 15 meV between them count as one.", "The undoped crystal's own electrons and holes change the coefficient by 10 μV/K or more up to 10¹⁸ per cm³ at 900 K, and the second set's often at heavier doping and lower temperature too. Those values hang on the gap, and on giving electrons and holes the same relaxation time.", "The undoped values hang on the gap, and the coefficient above all on the assumption that electrons and holes have the same relaxation time. At 600 K they hold only for a perfect crystal, since a real one's defects can outnumber so few carriers. At 300 K the gap is too wide for the sums to give them.", "The highest power factor is sought among the dopings of 10¹⁷ to 10²¹ per cm³ that give the coefficient the carriers' own sign, and leave the Fermi level within 0.5 eV of the gap. At 300, 600 and 900 K it is still rising at one of those limits. At 300 K its coefficient is under 100 μV/K in size, so the carriers' own conduction of heat would leave a poor thermoelectric.", "The remaining notes are on the crystal's structure and ground state.", "At its size, the gap in r²SCAN is typically 20 to 40% too narrow, by our tests, and can be under half the real one."]}, "run_times": {"this_property": ["r²SCAN+SOC single point with band energies, 9 runs (6 atoms, 168 k-points): from 8 s (bands at 34 k-points) to 18 s (bands at 147 k-points) on 16 vCPUs (AMD EPYC), summing to 1.9 min.", "r²SCAN+SOC single point with band energies (6 atoms, 168 k-points, bands at 14 k-points): 22 s on 4 vCPUs (AMD EPYC).", "Gaussian-process model of a hybrid's correction to the bands, 4 runs: 2 to 3 s each on 4 vCPUs (Intel Xeon), summing to 9 s.", "HSE06+SOC single point with band energies, 3 runs (6 atoms, 32 k-points, light settings): from 63 s to 76 s (both of those: bands at 20 k-points) on 16 vCPUs (AMD EPYC), summing to 3.5 min.", "BoltzTraP2, band interpolation and Boltzmann transport (6 atoms, 8 bands, 765 irreducible k-points): 42 s on 4 vCPUs (Intel Xeon).", "BoltzTraP2, band interpolation and search for valleys (6 atoms, 8 bands, 765 irreducible k-points): 40 s on 4 vCPUs (AMD EPYC).", "Together these used 94 vCPU-minutes."]}}